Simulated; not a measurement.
{"formula": "NiCo3Se8", "space_group": "C2/m", "property": "relaxed structure and formation energy", "method": {"name": "r²SCAN+rVV10", "program": "dft", "known_error": "On layered crystals in our tests, it missed measured formation enthalpies by 0.08 eV per atom and volumes by 1.9% on average. Its competing phases and elements may have used any of our builds. Put on one zero, their energies agreed within 0.13 meV per atom in nine of ten, but about one magnetic run in fifty ended in another state."}, "notes": ["A learned potential took the relaxation's first steps, and DFT finished it. No distortion of lower symmetry was looked for, except any that an order of spins or orbitals brings, so the crystal may be unstable against one.", "The hull is built from a list of measured and predicted phases of these elements, in the same method. Most of those were relaxed by a learned potential and then loosely by DFT, which in a few left the potential's cell as it was.", "In our tests the cohesive energies of 22 transition metals missed by 0.4 eV per atom on average, and a compound carries its elements' errors in proportion.", "The states at the Fermi level are averaged over about 0.1 eV.", "A label such as Co1 counts that element's sites, in the structure's order.", "The formation energy is relative to ferromagnetic fcc Ni, ferromagnetic fcc Co (lower in r²SCAN+rVV10 than its usual form) and trigonal Se.", "Our list of phases has no other structure of this formula, so none was compared."], "values": {"formation_energy_eV_per_atom": -0.326, "energy_above_hull_meV_per_atom": 33, "cohesive_energy_eV_per_atom": 3.78, "band_gap_eV": 0.0, "states_at_fermi_level_per_eV_per_atom": 0.53, "unenhanced_sommerfeld_coefficient_mJ_per_K2_per_mol_of_atoms": 1.25, "density_g_per_cm3": 6.73, "volume_Å3_per_atom": 17.83, "magnetic_order": "none", "dimensions_of_bonding": 2, "is_polar": false, "nearest_neighbours_Å": {"Co–Se": 2.35, "Ni–Se": 2.37}, "neighbours": {"Ni": "6 Se (4 at 2.37 and 2 at 2.38 Å) [NiSe₆ octahedron, angles 84 to 96°]", "Co1": "6 Se (4 at 2.35 and 2 at 2.37 Å) [CoSe₆ octahedron, angles 85 to 95°]", "Co2": "6 Se (4 at 2.35 and 2 at 2.36 Å) [CoSe₆ octahedron, angles 85 to 95°]", "Se1": "2 Co at 2.35 Å and 1 Ni at 2.38 Å", "Se2": "3 Co (2 at 2.36 and 1 at 2.37 Å)", "Se3": "2 Co at 2.35 Å and 1 Ni at 2.37 Å"}, "shortest_distances_of_other_pairs_Å": {"Ni–Co": 3.49, "Co–Co": 3.49}, "lowest_mixture_of_other_formulas": [{"formula": "CoSe2", "space_group": "Pnnm", "share_of_atoms": 0.75, "formation_energy_eV_per_atom": -0.363, "structure_is_from": "the Materials Project"}, {"formula": "NiSe2", "space_group": "Pa-3", "share_of_atoms": 0.25, "formation_energy_eV_per_atom": -0.346, "structure_is_from": "the Materials Project"}], "energy_above_that_mixture_meV_per_atom": 33}, "structure": {"cell": {"a": 10.162, "b": 6.978, "c": 7.87, "beta": 129.92}, "sites": [["Ni", "2a", 0, 0, 0], ["Co", "2b", 0, 0.5, 0], ["Co", "4f", 0.25, 0.25, 0.5], ["Se", "4i", 0.0476, 0, 0.3382], ["Se", "4i", 0.4543, 0, 0.6647], ["Se", "8j", 0.2039, 0.2523, 0.1669]], "relaxed_in": "r²SCAN+rVV10", "before_relaxation": {"source": "a calculated one from the Alexandria database", "space_group": "C2/m", "cell": {"a": 10.232, "b": 7.064, "c": 7.945, "beta": 129.67}, "sites": [["Ni", "2a", 0, 0, 0], ["Co", "2b", 0, 0.5, 0], ["Co", "4f", 0.25, 0.25, 0.5], ["Se", "4i", 0.0493, 0, 0.3398], ["Se", "4i", 0.4534, 0, 0.6648], ["Se", "8j", 0.2034, 0.2531, 0.1674]]}}, "notes_on_the_results": {"notes": ["Through its 6 Se, Ni shares edges with 6 Co. Through its 6 Se, each Co shares edges with 2 Ni and 4 Co.", "The strongest bonds, judged by their lengths, form layers, and the shortest contact between those is Se–Se at 3.25 Å.", "The relaxed crystal is itself among the listed phases, one from Alexandria.", "No lower state came from starting with parallel or opposed spins."]}, "run_times": {"relaxation_and_ground_state": ["The learned potential PET-OMat, first guess at the structure, which DFT may not use (12 atoms): 9 s on 4 vCPUs (AMD EPYC).", "r²SCAN+rVV10 single point (12 atoms, 45 k-points, spin-polarised): 16 s on 4 vCPUs (AMD EPYC).", "r²SCAN+rVV10 single point, 26 runs (light settings): from 7 s (12 atoms, 240 k-points) to 70 s (24 atoms, 120 k-points, spin-polarised) on 16 vCPUs (AMD EPYC), summing to 10 min.", "r²SCAN+rVV10 relaxation, 2 runs (12 atoms): 23 s (392 k-points, 2 steps) and 26 s (180 k-points, 8 steps) on 16 vCPUs (AMD EPYC).", "r²SCAN+rVV10 single point with band energies (12 atoms, 245 k-points, bands at 334 k-points): 24 s on 16 vCPUs (AMD EPYC).", "Together these used 3.1 vCPU-hours."]}}